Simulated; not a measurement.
{"formula": "NpO2(IO3)", "space_group": "Pna2_1", "property": "piezoelectric response", "method": {"name": "r²SCAN, from the Berry phases and stresses of strained cells, the Born charges and the vibrations at Γ, at 0 K, with those charges from Berry phases, and with the electronic permittivity in HSE06, in its magnetic order", "program": "dft", "known_error": "In our tests of r²SCAN on three crystals like wurtzite, d₃₃ was 2 to 20% from the measured one, and a soft crystal's coefficients, or those whose electrons' and atoms' parts largely cancel, can be much further off; none of those tests was on a magnet."}, "notes": ["Perturbation theory here doesn't take r²SCAN with spin, so the electronic permittivity, on which k² and g rest in part, is HSE06's. In our tests HSE06's electronic permittivity was 5% below the measured one in MnO, and 7 to 25% below PBEsol+U's in four oxides.", "The coefficients are the independent ones of one domain, in Voigt's notation, with x along a and y in the plane of a and b. e is for a held strain, and d for a free crystal. Both change sign in the inverted crystal.", "The values leave out spin–orbit coupling.", "The remaining notes are on the crystal's structure and ground state.", "A partly filled 5f shell has several states in r²SCAN, and a calculation can end in one that is up to 0.1 eV per atom above the lowest, with another gap and another ranking of the magnetic orders.", "The ground state's moments on neptunium are the spins alone, without the orbital moments that spin–orbit coupling brings. The real moments on neptunium, and their order, may be quite different, or they may vanish.", "r²SCAN puts the filled 5f levels of neptunium too high and the empty ones too low, so the real gap may be much wider than r²SCAN's, as it was by 1.5 to 2 eV in our tests of three dioxides.", "With spin–orbit coupling a gap in r²SCAN is usually too narrow, so it needn't be nearer the real one than the gap without.", "r²SCAN can choose the wrong magnetic order, or give one to a crystal that really has none."], "caution": "The crystal's structure or ground state is in some doubt; see the notes after the results.", "structure": {"cell": {"a": 13.911, "b": 6.029, "c": 5.582}, "sites": [["Np", "4a", 0.0296, 0.249, 0], ["I", "4a", 0.2184, 0.509, 0.491], ["O", "4a", 0.0126, 1.0062, 0.1931], ["O", "4a", 0.0459, 0.49, 0.7896], ["O", "4a", 0.141, 0.7395, 0.4189], ["O", "4a", 0.1739, 0.3133, 0.2701], ["O", "4a", 0.176, 0.1012, 0.83]], "relaxed_in": "r²SCAN", "starting_structure": "a measured one from the Crystallography Open Database"}, "values": {"largest_longitudinal_e_C_per_m2": 0.85, "largest_longitudinal_d_pC_per_N": 22.3, "largest_shear_d_pC_per_N": 29.9, "size_of_hydrostatic_d_pC_per_N": null, "largest_longitudinal_g_mV_m_per_N": 268, "largest_thickness_coupling_k2_percent": 15.9, "largest_shear_thickness_coupling_k2_percent": 16.1, "largest_clamped_film_e31f_C_per_m2": 0.44, "largest_harvesting_figure_GPa": 2.4, "e_C_per_m2": {"e15": -0.47, "e24": -0.38, "e31": -0.53, "e32": -0.27, "e33": -0.81}, "d_pC_per_N": {"d15": -29.9, "d24": -6.4, "d31": -3.5, "d32": 14.4, "d33": -22.3}, "elastic_constants_GPa": {"C11": 124, "C12": 3.8, "C13": 7.1, "C22": 38.3, "C23": 36.3, "C33": 58.7, "C44": 58.9, "C55": 15.9, "C66": 21.8}}, "ground_state": {"method": "r²SCAN", "program": "dft", "energy_above_hull_meV_per_atom": 2, "magnetic_order": "ferromagnetic", "kind_of_order_is_decided_in_this_method": false}, "notes_on_the_results": {"notes": ["The longitudinal e is largest in size along (x, y, z) = (0.52, 0.00, 0.85), at −0.85 C/m². Of that, +0.07 comes from the electrons with the atoms held, and −0.92 from the atoms' shifts.", "A plate's most nearly longitudinal thickness vibration has a coupling k² of up to 15.9%, with the plate's normal along (x, y, z) = (0.45, 0.00, 0.89). Along it, the static permittivity with the cell held is 7.7, and the stiffness against stretching is 55 GPa. A shear thickness vibration's k² is up to 16.1%, with the normal along a. Its motion is along (x, y, z) = (0.00, 0.00, 1.00), with an e of 0.48 C/m² in size and a stiffness at zero field of 15.9 GPa. The static permittivity along that normal is 8.4.", "In a film that its substrate holds in the plane, the transverse coefficient e₃₁,f, which is the charge on its faces for a stretch in the plane, is up to 0.44 C/m² in size, with the film's normal along c. With that normal, e₃₁,f is −0.44 C/m² for a stretch along (x, y, z) = (1.00, 0.00, 0.00), against +0.23 for one across that. Of the −0.44, −0.23 comes from the electrons with the atoms held, and −0.21 from the atoms' shifts, to which the vibration at 410 cm⁻¹ (91% O, by kinetic energy) gives −0.17. The harvesting figure e₃₁,f²/ε is up to 2.4 GPa, with the normal along c, where the film's relative permittivity is 8.8.", "In size, the largest longitudinal d is 22.3 pC/N, along c. The largest voltage coefficient g of a plate with electrodes on its faces, which is d over the free crystal's permittivity, both along its normal, is 268 mV m/N, along c. The largest shear coefficient of any cut is 29.9 pC/N in size, with the field along a, and the shear in a plane that contains the field. The hydrostatic coefficient is left out. We give no slope with pressure for a crystal with Np. The least principal strain coefficient for a field along the polar axis is too unsure to count as a result, since a small error in the forces would change it by more than a quarter. The smaller entries of d are as uncertain, though the largest is firm.", "Those oversensitive figures came out as follows: the least principal strain coefficient −14.4 pC/N.", "For comparison, the crystal was relaxed again and calculated wholly in PBEsol, with a U of 4 eV on Np. Its volume there is 2.3% smaller. Its gap on the k-mesh is then 3.33 eV. That gives a largest longitudinal e of 0.97 C/m² and d of 23.2 pC/N. That relaxation, and any run in PBEsol with phonons or Berry phases, count in this record's times, but not in its values.", "The remaining notes are on the crystal's structure and ground state.", "The magnetic order is undecided, since the lowest states are too close to rank with confidence."]}, "run_times": {"this_property": ["r²SCAN finite-difference Γ-point phonons with their ground state (28 atoms, 32 k-points, spin-polarised): 70 min on 16 vCPUs (Intel Xeon).", "r²SCAN single point with Berry-phase polarisation, 50 runs (28 atoms, spin-polarised): from 5.2 min to 46 min (both of those: 90 k-points) on 16 vCPUs, summing to 13 h.", "HSE06 single point (28 atoms, 12 k-points, spin-polarised): 26 min on 16 vCPUs (Intel Xeon).", "HSE06 DFPT permittivity and Born charges with their ground state (28 atoms, 12 k-points, spin-polarised): 95 min on 32 vCPUs (Intel Xeon).", "PBEsol+U single point, 2 runs (28 atoms, 24 k-points, spin-polarised): 2.9 to 5.6 min each on 4 vCPUs (Intel Xeon).", "PBEsol+U single point, 2 runs (28 atoms, spin-polarised): 1.7 min (24 k-points) and 2.6 min (80 k-points) on 16 vCPUs.", "PBEsol+U search for the lowest filling of the orbitals (28 atoms, 8 k-points, spin-polarised, light settings): 10 min on 4 vCPUs (Intel Xeon).", "PBEsol+U relaxation (28 atoms, 24 k-points, spin-polarised, 7 steps): 4.1 min on 16 vCPUs (Intel Xeon).", "PBEsol+U single point with band energies, 2 runs (28 atoms, 80 k-points, spin-polarised): 2.2 min (bands at 4 k-points) and 3.3 min (bands at 47 k-points) on 16 vCPUs (Intel Xeon).", "PBEsol+U DFPT Γ-point phonons, permittivity and Born charges with their ground state (28 atoms, 24 k-points, 96-point k-mesh for the field's response in a reduced basis, spin-polarised): 84 min on 16 vCPUs (Intel Xeon).", "PBEsol+U single point with Berry-phase polarisation, 7 runs (28 atoms, 50 k-points, spin-polarised): 4.2 to 20 min each on 16 vCPUs (Intel Xeon), summing to 70 min.", "Together these used 336 vCPU-hours."]}}